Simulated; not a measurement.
{"formula": "Na2Fe(CO3)(PO4)", "space_group": "P2_1/m", "property": "magnetic ordering temperature, exchange couplings and magnons", "method": {"name": "r²SCAN+U (U = 2.5 eV on Fe) fit to collinear orders' energies, with a classical Monte Carlo", "program": "The DFT code and UppASD 6.0.2", "known_error": "On oxides and fluorides with a U it was mostly too low, and came within a quarter of the measured ordering temperature for 7 of 9 in our first test but only 1 of 11 in a second, where it gave 0.1 to 2 times the measured one, and it was far too high for a ferromagnetic iodide."}, "notes": ["These values belong to the calculated collinear order, which may well not be the real one, and another order would have others.", "The couplings are from the energies of collinear orders, with the relaxed crystal held. 16 runs were made, in cells of up to 48 atoms. The k-meshes have 16 to 36 points.", "The model leaves out anisotropy, which can hold a collinear order against a small gain.", "The Curie–Weiss temperature is much rougher than an ordering temperature, and can have the wrong sign where couplings compete.", "A coupling's neighbours are the number of such pairs that an atom of its first site has, on average.", "With the same couplings, quantum spins S would have mean-field and Curie–Weiss temperatures (S + 1)/S times as large as these classical ones.", "With a U the couplings and magnons may still be too strong. Classical spins order too low, which can hide that in the temperature.", "The remaining notes are on the crystal's structure and ground state.", "In our tests on oxides, the gap in r²SCAN with a U missed measured ones by 0.5 eV on average, and was about as often too wide as too narrow.", "r²SCAN+U can choose the wrong magnetic order, or give one to a crystal that really has none."], "caution": "Some of these results are doubtful; see the notes after them.", "structure": {"cell": {"a": 5.176, "b": 6.514, "c": 8.914, "beta": 91.1}, "sites": [["Na", "4f", 0.2362, 0.0049, 0.2741], ["Fe", "2e", 0.213, 0.25, 0.8585], ["C", "2e", 0.2745, 0.25, 0.5813], ["P", "2e", 0.7162, 0.25, 0.0732], ["O", "2e", 0.0466, 0.25, 0.6392], ["O", "2e", 0.3163, 0.25, 0.4445], ["O", "2e", 0.4168, 0.25, 0.0502], ["O", "2e", 0.4612, 0.25, 0.6833], ["O", "2e", 0.8412, 0.25, 0.9173], ["O", "4f", 0.2001, 0.5587, 0.8388]], "relaxed_in": "r²SCAN+U (U = 2.5 eV on Fe)", "starting_structure": "a calculated one from the Materials Project"}, "values": {"neel_temperature_K": null, "mean_field_temperature_K": null, "curie_weiss_temperature_K": -39, "model_keeps_the_order": false, "magnon_bandwidth_meV": null, "mean_spins_with_what_they_induce_μB": {"Fe": 5.0}, "chief_couplings": [{"pair": "Fe–Fe", "distance_Å": 4.7, "neighbours": 2, "spins": "half opposed", "J_meV": 0.08}, {"pair": "Fe–Fe", "distance_Å": 5.05, "neighbours": 2, "spins": "half opposed", "J_meV": -1.43}, {"pair": "Fe–Fe", "distance_Å": 5.18, "neighbours": 2, "spins": "parallel", "J_meV": 0.42}, {"pair": "Fe–Fe", "distance_Å": 6.51, "neighbours": 2, "spins": "opposed", "J_meV": -4.12}, {"pair": "Fe–Fe", "distance_Å": 7.81, "neighbours": 2, "spins": "half opposed", "J_meV": -0.01}]}, "ground_state": {"method": "r²SCAN+U", "program": "dft", "energy_above_hull_meV_per_atom": 3, "magnetic_order": "antiferromagnetic"}, "notes_on_the_results": {"notes": ["They are fitted to E = −Σ J e·e over pairs of unit vectors, so a positive J favours parallel spins. There are 7 couplings, out to 8.3 Å, which take in those of longer bonds. Of the couplings, 2 are too small to tell from none, and taken as none. The fit misses the energies by 0.00 meV per spin, where those energies span 11 meV per spin.", "All of one atom's couplings add up to: Fe +9.08 meV. In such a sum each counts as positive where it favours this order. In the model, parallel spins lie 9.6 meV per spin above this order, with the structure held.", "Cooled in UppASD, the model ends in a spiral or canted state, 0.06 meV per spin below this order. That gain is 1.2% of the cooled state's energy. In that state the Fe–Fe pairs at 5.05 Å that are parallel in this order have a mean cosine of −0.09, and the Fe–Fe pairs at 5.05 Å that are opposed in this order have a mean cosine of −0.09.", "In a classical Monte Carlo (UppASD) the cooled state orders at 9.6 K, against 35 K in mean field. Since that state isn't the collinear order that was calculated, neither of its temperatures is given as a value. In one direction its order has next to no stiffness, since its layers or chains are hardly coupled or since couplings cancel, and a lone layer or chain of such spins never quite orders. So the Monte Carlo's figure is only an estimate: the temperature at which the order spreads across the finite sample that was simulated, or across one of its layers. Whether and where the real crystal orders would depend on its anisotropy and on quantum fluctuations, which are left out."]}, "run_times": {"this_property": ["r²SCAN+U single point, 16 runs (spin-polarised): from 10 s (24 atoms, 36 k-points) to 54 s (48 atoms, 16 k-points) on 16 vCPUs (Intel Xeon), summing to 6.3 min.", "UppASD, classical Heisenberg Monte Carlo temperature scan with the model's ground state (4 spins and 20 couplings per cell, supercells of some thousands of spins): 34 s on 16 vCPUs (AMD EPYC).", "Together these used 1.8 vCPU-hours."]}}